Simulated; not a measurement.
{"step": "CH2C(CH2)N* → CH2CN* + CH2*", "face": "δ-Ni₂Si(100)", "about": "Part of a network of reactions for the thermal atomic layer deposition of Ni2Si on itself. The slab was cut from the crystal at rev-vdW-DF2's lattice (a = 5.016, b = 3.715, c = 7.040 Å), and is 6.9 Å thick, with its lowest 44% of atoms held and Ni outermost. In rev-vdW-DF2 it had the lowest surface energy, by only 1 to 3%, of 57 endings of 9 low-index faces that aren't polar, each in its smallest cell, at chemical potentials midway between those of the film's equilibria with its two neighbouring solids. In rev-vdW-DF2's tests of this slab with Cl, CO and an adatom, a finer k-mesh than the energies' moved an energy of adsorption by up to 0.007 eV (0.5%), a wider cell (where the site was the same) by 0.009 eV (0.7%), and more held layers by 0.07 eV (5.0%), where the percentages are of those energies' mean size. The film is taken to be this form of the crystal, though it may grow in another, or be amorphous.", "method": "Plane-wave PAW DFT in our DFT code. rev-vdW-DF2 made the structures and vibrations, from starts that learned potentials proposed, and r²SCAN+rVV10, optB88-vdW and RPBE are single points on those structures. optB88-vdW is close kin to rev-vdW-DF2, so their agreement shows little, and RPBE has no dispersion, so it binds large fragments too weakly. A star marks what is adsorbed. Each fragment is alone in its cell on a clean face, where a film that grows is crowded and rough. Energies are electronic, with no zero-point energy unless they say so. The slab is Ni48Si24, with its lowest 32 atoms held, in a cell of 1.05 nm² by 22.5 Å, with a dipole correction. Its k-mesh is 2×2 shifted for structures and 3×3 for energies, which are extrapolated from a Gaussian smearing of 0.2 eV. Each energy had a search for lower electronic states. rev-vdW-DF2's also tested for a magnet, and the other methods have spin only where it found one. Wavenumbers are with the slab held still, so by the reduced mass the stretch of a bond to one of its atoms is too low, by up to about half where that atom is much the lighter. Reactants and products are each at their lowest found, and apart, from runs that aren't among those timed here. Atoms count as bonded within 1.22 times the sum of their covalent radii plus 0.1 Å, and hollows of different stacking aren't told apart.", "search": "The learned potential PET-MAD began 18 scans and 40 guesses with the bonds half made, and refined the lowest, which it also tried at 24 other places. Another learned potential climbed from 32 copies of the lowest tops. DFT tried 3 of the lowest paths, and a lower one may exist. Moves between sites and conformers are taken to be faster than the step. One calculator jumped between all these structures, which is the likely cause of any warning on its trajectory's energy.", "known_errors": ["Against 15 barriers of small molecules on Ru, Rh, Ir and NiAl, derived from measurements (three are those of functionals that match molecular beams, one of them RPBE), the mean absolute error was 0.41 eV (46% of the mean size) in rev-vdW-DF2, 0.50 (55%) in r²SCAN+rVV10, 0.35 (39%) in optB88-vdW and 0.16 (18%) in RPBE. On average rev-vdW-DF2 put the 7 from the gas 0.56 eV (77%) too low, the 5 splittings on the surface 0.29 eV (31%) too low and the 3 recombinations 0.28 eV (22%) too high. In rev-vdW-DF2, 29 differences between them of over 0.2 eV (0.87 on average) were 58% off, and 86% had the right sign. So rev-vdW-DF2 missed our pass mark (0.2 eV and 25%, with differences under 50% off and 85% right in sign). RPBE met it. Trends between faces are barely tested. No measured case had a halogen, a precursor or a large ligand, or was on Mo or a silicide.", "A random 162 steps were searched again on PET-MAD alone, about three times as hard and from another seed. In rev-vdW-DF2 its top was over 0.1 eV lower (about 14% of a typical barrier) in 24, and that much higher in 11. Only 10 of the lower ones were converged saddles that lead to the products, and those were at most 0.5 eV lower.", "As a test of the program alone, VASP made r²SCAN+rVV10 single points on the same structures for 1099 steps of smaller fragments without spin. Its barriers differed from our DFT code's by a mean 0.004 eV (0.6% of their mean size), and by at most 0.03."], "outcome": "The top is a saddle that was converged on DFT's forces, with a negative curvature along its mode. DFT relaxations from its two sides gave the structures before and after it. Those could stop at 0.05 eV/Å, so either may be a shelf and no true minimum.", "top_above_the_reactants_eV": {"rev-vdW-DF2": 1.36, "r²SCAN+rVV10": 1.36, "optB88-vdW": 1.42, "RPBE": 1.39, "range": "0.06 eV, 4% of their mean size (0.06 eV without RPBE)"}, "reaction_energy_eV": {"rev-vdW-DF2": 0.53, "r²SCAN+rVV10": 0.46, "optB88-vdW": 0.43, "RPBE": 0.22, "range": "0.31 eV, 76% of their mean size (0.10 eV without RPBE)", "signs": "agree"}, "rates": {"about": "By transition-state theory, at kT/h over the highest in free energy of the top and the two sides, with no tunnelling, diffusion or count of equivalent paths. Where two fragments meet, a constant is per site, and is to be multiplied by both coverages. The adsorbate's atoms vibrate harmonically on a rigid slab, with imaginary modes and those under 50 cm⁻¹ raised to that, which understates the entropy of what is loosely bound.", "°C": [200, 300, 400], "forward": {"rev-vdW-DF2_zero_point_change_to_the_top_eV": -0.09, "rev-vdW-DF2_prefactor_over_the_top_at_300_°C_per_s": "7.9e+12", "log10_rate_constant_per_s": {"rev-vdW-DF2": [-0.7, 1.8, 3.5], "r²SCAN+rVV10": [-0.7, 1.8, 3.5], "optB88-vdW": [-1.3, 1.2, 3.0], "RPBE": [-1.0, 1.5, 3.2], "range": [0.6, 0.6, 0.5], "range_without_RPBE": [0.6, 0.6, 0.5]}}, "backward": {"rev-vdW-DF2_zero_point_change_to_the_top_eV": 0.0, "rev-vdW-DF2_prefactor_over_the_top_at_300_°C_per_s": "4.5e+11", "log10_rate_constant_per_s": {"rev-vdW-DF2": [2.8, 4.3, 5.4], "r²SCAN+rVV10": [2.1, 3.7, 4.9], "optB88-vdW": [1.1, 2.9, 4.2], "RPBE": [-0.8, 1.3, 2.9], "range": [3.6, 3.0, 2.5], "range_without_RPBE": [1.7, 1.4, 1.2]}}}, "in_rev-vdW-DF2": {"apart": {"CH2C(CH2)N*": "C to 1 Ni (×2); N to 2 Ni and 1 Si", "CH2*": "C to 1 Ni and 1 Si", "CH2CN*": "C to 1 Ni; N to 1 Ni"}, "along_the_path": {"before": {"eV_against_the_top_on_the_structures_mesh": -1.37, "parting_C1–C4_Å": 1.45, "bonded": "C to 1 Ni (×2); N to 2 Ni and 1 Si"}, "top": {"eV_against_the_top_on_the_structures_mesh": 0.0, "parting_C1–C4_Å": 2.06, "bonded": "C to 1 Ni and 1 Si; C to 2 Ni and 1 Si; C to 1 Ni; N to 2 Ni and 1 Si"}, "after": {"eV_against_the_top_on_the_structures_mesh": -0.27, "parting_C1–C4_Å": 2.79, "bonded": "C to 1 Ni and 1 Si; C to 2 Ni and 1 Si; C to 1 Ni; N to 2 Ni and 1 Si"}}, "at_the_top": {"bonds_to_the_slab_Å": {"C1–Si(s)": [1.96], "C1–Ni(s)": [1.99], "C4–Ni(s)": [1.98, 2.21], "C4–Si(s)": [2.38], "C5–Ni(s)": [2.05], "N8–Si(s)": [1.88], "N8–Ni(s)": [1.91, 1.96]}, "own_bonds_Å": {"C1–H2": 1.1, "C1–H3": 1.1, "C4–C5": 1.41, "C5–H6": 1.09, "C5–H7": 1.09, "C4–N8": 1.41}, "bader_charge_e": -1.83, "bader_charges_e": {"C1": -0.73, "H2": 0.06, "H3": 0.05, "C4": 0.18, "C5": -0.12, "H6": 0.05, "H7": 0.04, "N8": -1.36}, "work_function_eV": {"clean": 4.95, "with_it": 4.65}, "d_band_centre_of_the_bonded_atoms_when_clean_eV": -1.48, "largest_move_of_a_slab_atom_Å": 0.62, "wavenumbers_cm-1": "323i 212 221 256 318 365 389 475 550 567 676 684 827 866 893 929 1033 1260 1318 1412 2976 3014 3062 3105", "structure_Å": "C1 0.00 0.00 1.04; H2 0.91 -0.48 1.42; H3 -0.58 0.48 1.84; C4 -0.87 -1.87 0.96; C5 -1.91 -2.08 1.90; H6 -1.89 -3.01 2.47; H7 -2.37 -1.22 2.38; N8 0.00 -2.89 0.54; Si(s) 0.54 1.14 -0.45; Ni(s) -1.09 -0.57 -0.52; Si(s) -0.55 -2.70 -1.24; Ni(s) -2.86 -2.28 0.09; Ni(s) 1.66 -3.02 -0.39; Ni(s) -0.12 -4.78 0.06"}}, "run_times": ["a search for a fragment's poses with the learned potential PET-MAD (80 atoms): 710 s on 16 vCPUs (Intel Xeon).", "a search for a step's saddles with the learned potential PET-MAD (80 atoms): 1,542 s on 16 vCPUs (Intel Xeon).", "rev-vdW-DF2 search for a saddle and its ends in our DFT code, with the learned potential PET-MAD choosing the steps (80 atoms): 1,788 s on 16 vCPUs (Intel Xeon).", "rev-vdW-DF2 relaxation of a slab in our DFT code (72 atoms): 23 s on 16 vCPUs (AMD EPYC).", "rev-vdW-DF2 single point on a slab in our DFT code, with a search for lower electronic states, 3 runs (72 to 80 atoms): 21 to 319 s each on 16 vCPUs (AMD EPYC, Intel Xeon).", "r²SCAN+rVV10 single point on a slab in our DFT code, with a search for lower electronic states, 2 runs (72 to 80 atoms): 89 to 123 s each on 16 vCPUs (AMD EPYC).", "optB88-vdW single point on a slab in our DFT code, with a search for lower electronic states, 2 runs (72 to 80 atoms): 32 to 44 s each on 16 vCPUs (AMD EPYC).", "RPBE single point on a slab in our DFT code, with a search for lower electronic states, 2 runs (72 to 80 atoms): 26 to 31 s each on 16 vCPUs (AMD EPYC).", "searches for saddles and their ends with a learned potential, and not DFT (80 atoms): 17 s on one shared H100.", "rev-vdW-DF2 force constants of an adsorbate by finite differences in our DFT code, 2 runs (80 atoms): 261 to 278 s each on 16 vCPUs (AMD EPYC)."]}